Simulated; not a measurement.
{"material": "amorphous HfO₂ on AlGaAs₂", "family": "amorphous insulators on silicon, germanium and other cubic channels", "design": {"channel": "AlGaAs2", "host": "Hf", "guest": null, "share": 0.3, "nitrogen": 0}, "what": "one periodic stack of amorphous HfO₂ and AlGaAs₂(001), with two interfaces", "formula": "Al24Ga24Hf42As40O96", "method": "A stack is periodic, with two abrupt interfaces on AlGaAs₂(001), and has no native oxide, interlayer, hydrogen or fixed charge. Both of the channel's faces end in Al and Ga. The insulator has just enough extra anions to take the electrons of the faces' cut bonds. The channel is an unstrained, ordered cell of eight atoms, and not a random alloy. The insulator was melted and quenched between the faces by the learned potential PET-MAD, with every mass set to 25 u, under restraints that keep the channel whole, its back bonds free of anions, the anions apart and the film unpolarised. Then r²SCAN relaxed it for up to about eight steps at one k-point, with the channel's inner planes held, and lined up the two sides by the potentials at their atoms. The insulator's edges are medians over 6 cells of the glass alone, which PET-MAD quenched and r²SCAN relaxed. They are from PBE0 with 1/ε∞ of exact exchange, in one snapshot of PET-MAD's zero-point and 300 K vibrations. The channel's edges are HSE06's at r²SCAN's lattice, with the valence edge raised as spin–orbit coupling raises r²SCAN's. The code is our DFT code, but for the channel's lattice and spin–orbit shift and the glass's ε∞, which are VASP's.", "check_against_measurements": {"summary": "This method failed its check, against internal photoemission from one group on 12 channels and photoemission from seven groups on silicon. Between channels, a change in the insulator's conduction edge over the channel's valence edge was 0.68 eV off (root mean square), where 0.5 was allowed and predicting no change gives 0.70. A change of insulator was 0.69 eV off for electrons, against 0.64, and 0.87 for holes, against 0.92. Without silica, both were about twice as far off as predicting no change. Against internal photoemission, the conduction edges of insulators other than silica lay 0.5 eV too low on silicon, on average, and 0.5 eV too high on germanium. Barriers for holes were 0.7 eV too high on average, and Al₂O₃'s and HfO₂'s on silicon 0.9 to 2.3 eV too high. Nine of the alloy channels weren't compared, SiGe among them. The channel's gap, which the barrier for electrons subtracts, is unchecked, as are the density, the permittivity and the bonds.", "properties": {}}, "caveats": ["The potential feels no long-range field, and it sets where the ions near the interface end up, and so the interface's dipole. Melting eight pairs again in r²SCAN moved their mean barriers by up to 0.7 eV, and the standard errors leave that out.", "A stack has a gap if r²SCAN gives it over 0.3 eV at its one k-point. The others are averaged in, and the mean is unsound if they are the majority.", "By our own rule, a cell is partly crystallised if its cations' strongest Bragg peak is over half a perfect crystal's. Glassy ones have 0.15 to 0.4 of it, and some lie between.", "The hybrid's gaps of these glasses can miss those of real films by about 2 eV either way. Silica's is 9.9 eV against a measured 8.9 (Afanas'ev and Stesmans, 2000)."], "this_stack": {"electron_barrier_ev": 1.739, "hole_barrier_ev": 2.756, "r2scan_gap_at_one_k_point_ev": 2.048}, "mean_of_all_stacks": {"electron_barrier_ev": 1.353, "hole_barrier_ev": 3.142, "percent_with_a_gap": 100.0}, "partly_crystallised": false, "strongest_bragg_peak_of_the_cations": 0.235, "mean_atom_of_the_channel_faces": {"bonds_to_insulator_anions": 2.0, "bonds_to_insulator_cations": 0.0, "bonds_along_the_face": 0.0, "share_with_under_four_bonds": 0.0}, "largest_force_left_ev_angstrom": 0.042, "quench_ps": 14.1, "structure_from_learned_potential": {"lattice_angstrom": [[11.347, 0.0, 0.0], [0.0, 11.347, 0.0], [0.0, 0.0, 30.257]], "sites_fractional": [["Al", 0.9751, 0.9534, 0.4777], ["Ga", 0.2746, 0.2518, 0.4655], ["Al", 0.0271, 0.5301, 0.4704], ["Ga", 0.2369, 0.7339, 0.4731], ["Al", 0.5167, 0.0263, 0.4686], ["Ga", 0.7243, 0.2419, 0.4709], ["Al", 0.4901, 0.453, 0.4744], ["Ga", 0.7407, 0.7822, 0.4677], ["As", 0.1261, 0.3747, 0.4259], ["As", 0.373, 0.1148, 0.4169], ["As", 0.1149, 0.8608, 0.4232], ["As", 0.3818, 0.6152, 0.4301], ["As", 0.6247, 0.3729, 0.4194], ["As", 0.8765, 0.1186, 0.4308], ["As", 0.6162, 0.8877, 0.418], ["As", 0.8676, 0.629, 0.4269], ["Al", 0.997, 0.2459, 0.3793], ["Ga", 0.2399, 0.9899, 0.3753], ["Al", 0.9935, 0.7437, 0.3752], ["Ga", 0.2534, 0.5008, 0.3777], ["Al", 0.4985, 0.247, 0.3737], ["Ga", 0.7556, 0.0072, 0.3758], ["Al", 0.4944, 0.7448, 0.3771], ["Ga", 0.7516, 0.5016, 0.3761], ["As", 0.1246, 0.125, 0.3282], ["As", 0.3754, 0.375, 0.3282], ["As", 0.1246, 0.625, 0.3282], ["As", 0.3754, 0.875, 0.3282], ["As", 0.6246, 0.125, 0.3282], ["As", 0.8754, 0.375, 0.3282], ["As", 0.6246, 0.625, 0.3282], ["As", 0.8754, 0.875, 0.3282], ["Al", 0.0, 0.0, 0.2813], ["Ga", 0.25, 0.25, 0.2813], ["Al", 0.0, 0.5, 0.2813], ["Ga", 0.25, 0.75, 0.2813], ["Al", 0.5, 0.0, 0.2813], ["Ga", 0.75, 0.25, 0.2813], ["Al", 0.5, 0.5, 0.2813], ["Ga", 0.75, 0.75, 0.2813], ["As", 0.1246, 0.375, 0.2344], ["As", 0.3754, 0.125, 0.2344], ["As", 0.1246, 0.875, 0.2344], ["As", 0.3754, 0.625, 0.2344], ["As", 0.6246, 0.375, 0.2344], ["As", 0.8754, 0.125, 0.2344], ["As", 0.6246, 0.875, 0.2344], ["As", 0.8754, 0.625, 0.2344], ["Al", 0.0, 0.25, 0.1875], ["Ga", 0.25, 0.0, 0.1875], ["Al", 0.0, 0.75, 0.1875], ["Ga", 0.25, 0.5, 0.1875], ["Al", 0.5, 0.25, 0.1875], ["Ga", 0.75, 0.0, 0.1875], ["Al", 0.5, 0.75, 0.1875], ["Ga", 0.75, 0.5, 0.1875], ["As", 0.1246, 0.125, 0.1406], ["As", 0.3754, 0.375, 0.1406], ["As", 0.1246, 0.625, 0.1406], ["As", 0.3754, 0.875, 0.1406], ["As", 0.6246, 0.125, 0.1406], ["As", 0.8754, 0.375, 0.1406], ["As", 0.6246, 0.625, 0.1406], ["As", 0.8754, 0.875, 0.1406], ["Al", 0.9997, 0.0015, 0.0938], ["Ga", 0.2498, 0.2511, 0.0916], ["Al", 0.9961, 0.5048, 0.0909], ["Ga", 0.245, 0.7513, 0.0949], ["Al", 0.4996, 0.0033, 0.0938], ["Ga", 0.748, 0.2542, 0.0924], ["Al", 0.5032, 0.4954, 0.0929], ["Ga", 0.7496, 0.7508, 0.0923], ["As", 0.1175, 0.3746, 0.0433], ["As", 0.3873, 0.1296, 0.0438], ["As", 0.1185, 0.8695, 0.047], ["As", 0.3705, 0.624, 0.0506], ["As", 0.6262, 0.3726, 0.0411], ["As", 0.8768, 0.1317, 0.0471], ["As", 0.6204, 0.881, 0.0461], ["As", 0.8772, 0.6361, 0.0415], ["Al", 0.025, 0.2189, 0.9973], ["Ga", 0.2467, 0.0018, 0.0075], ["Al", 0.9677, 0.7947, 0.9924], ["Ga", 0.2652, 0.4868, 0.0033], ["Al", 0.4819, 0.2732, 0.9906], ["Ga", 0.7552, 0.0026, 0.0023], ["Al", 0.5101, 0.7304, 0.006], ["Ga", 0.7353, 0.5225, 0.9976], ["O", 0.2611, 0.0587, 0.7793], ["O", 0.7629, 0.9365, 0.7105], ["Hf", 0.8462, 0.0008, 0.9094], ["O", 0.0972, 0.1681, 0.8544], ["O", 0.917, 0.3262, 0.7726], ["Hf", 0.6939, 0.5327, 0.7674], ["O", 0.6133, 0.8662, 0.596], ["O", 0.7515, 0.4522, 0.8236], ["O", 0.9574, 0.8295, 0.5811], ["O", 0.2753, 0.1588, 0.518], ["Hf", 0.4538, 0.1951, 0.5413], ["Hf", 0.7861, 0.2692, 0.8212], ["Hf", 0.8267, 0.4836, 0.5559], ["O", 0.9736, 0.1083, 0.6675], ["O", 0.1291, 0.4749, 0.7557], ["Hf", 0.5927, 0.1334, 0.8954], ["O", 0.576, 0.3892, 0.7666], ["Hf", 0.8414, 0.5142, 0.8806], ["Hf", 0.9699, 0.7152, 0.6345], ["Hf", 0.9555, 0.4712, 0.7363], ["O", 0.2243, 0.2622, 0.9152], ["Hf", 0.348, 0.3943, 0.9117], ["O", 0.3757, 0.3802, 0.9808], ["Hf", 0.533, 0.1832, 0.6385], ["Hf", 0.101, 0.056, 0.8039], ["Hf", 0.1818, 0.6154, 0.7134], ["O", 0.8999, 0.3391, 0.8652], ["Hf", 0.9721, 0.7374, 0.804], ["O", 0.331, 0.9251, 0.848], ["O", 0.4006, 0.3347, 0.4919], ["O", 0.2865, 0.0308, 0.6896], ["O", 0.4688, 0.1192, 0.8428], ["O", 0.6224, 0.2711, 0.8463], ["Hf", 0.2872, 0.3744, 0.627], ["O", 0.1347, 0.6173, 0.4996], ["O", 0.3015, 0.8266, 0.5179], ["O", 0.573, 0.5667, 0.717], ["O", 0.8721, 0.3477, 0.6023], ["Hf", 0.242, 0.9937, 0.5404], ["O", 0.3905, 0.2762, 0.6751], ["O", 0.4302, 0.5102, 0.6452], ["O", 0.0038, 0.2247, 0.9395], ["O", 0.9766, 0.1533, 0.5828], ["Hf", 0.2691, 0.4687, 0.8017], ["O", 0.131, 0.7057, 0.7718], ["O", 0.9369, 0.3354, 0.6858], ["Hf", 0.9808, 0.99, 0.6123], ["Hf", 0.3892, 0.8698, 0.9091], ["Hf", 0.0257, 0.2661, 0.6307], ["O", 0.8709, 0.9063, 0.9736], ["O", 0.5657, 0.0344, 0.6648], ["O", 0.7875, 0.65, 0.5455], ["O", 0.2173, 0.5121, 0.6606], ["O", 0.0099, 0.6125, 0.6922], ["Hf", 0.9379, 0.1808, 0.7292], ["Hf", 0.7888, 0.1849, 0.5788], ["O", 0.9459, 0.0344, 0.771], ["Hf", 0.1444, 0.0939, 0.9212], ["O", 0.0447, 0.7195, 0.9529], ["Hf", 0.1121, 0.5388, 0.5641], ["O", 0.7422, 0.5048, 0.9353], ["O", 0.7202, 0.0821, 0.9482], ["O", 0.448, 0.9974, 0.5214], ["Hf", 0.7586, 0.3791, 0.6573], ["O", 0.798, 0.7752, 0.6359], ["O", 0.2743, 0.7431, 0.6805], ["O", 0.6295, 0.8021, 0.5157], ["O", 0.1612, 0.9991, 0.5997], ["O", 0.1292, 0.369, 0.5906], ["O", 0.3779, 0.8322, 0.7725], ["O", 0.7155, 0.6449, 0.8707], ["O", 0.7388, 0.2056, 0.6424], ["O", 0.3444, 0.3415, 0.758], ["O", 0.6089, 0.177, 0.5757], ["O", 0.7783, 0.1133, 0.8615], ["O", 0.0882, 0.9887, 0.5137], ["O", 0.9744, 0.6478, 0.8599], ["O", 0.3352, 0.6216, 0.8153], ["O", 0.1784, 0.26, 0.6649], ["Hf", 0.4729, 0.7013, 0.7426], ["O", 0.4539, 0.1427, 0.7555], ["O", 0.8817, 0.6007, 0.7742], ["Hf", 0.4279, 0.9996, 0.7958], ["O", 0.2364, 0.5192, 0.9425], ["O", 0.619, 0.6363, 0.9851], ["O", 0.1052, 0.185, 0.7489], ["O", 0.7832, 0.4784, 0.7128], ["O", 0.4825, 0.5049, 0.9053], ["O", 0.5715, 0.4896, 0.5207], ["O", 0.3508, 0.5634, 0.7349], ["Hf", 0.3196, 0.654, 0.6204], ["O", 0.8529, 0.8738, 0.4991], ["Hf", 0.4833, 0.831, 0.5535], ["O", 0.5315, 0.7942, 0.6937], ["Hf", 0.651, 0.8843, 0.663], ["O", 0.5171, 0.7629, 0.8741], ["O", 0.0569, 0.8663, 0.6591], ["O", 0.2696, 0.974, 0.9445], ["Hf", 0.7662, 0.9856, 0.7703], ["O", 0.7657, 0.1646, 0.7634], ["O", 0.3947, 0.1225, 0.5968], ["Hf", 0.4817, 0.2696, 0.8037], ["O", 0.5937, 0.3412, 0.6735], ["O", 0.5029, 0.2458, 0.9337], ["O", 0.8246, 0.834, 0.8013], ["O", 0.4419, 0.3392, 0.5861], ["O", 0.2358, 0.7398, 0.8849], ["O", 0.5899, 0.1521, 0.4881], ["O", 0.0187, 0.9879, 0.9028], ["Hf", 0.4664, 0.4245, 0.7101], ["Hf", 0.1159, 0.6225, 0.9089], ["Hf", 0.6638, 0.7963, 0.8395], ["Hf", 0.777, 0.821, 0.5651], ["O", 0.81, 0.0043, 0.5859], ["O", 0.4675, 0.6646, 0.5781], ["O", 0.756, 0.8741, 0.8865], ["O", 0.9948, 0.4828, 0.918], ["O", 0.6908, 0.4799, 0.6064], ["O", 0.9779, 0.4689, 0.5203], ["O", 0.4497, 0.7509, 0.9539], ["O", 0.7771, 0.3046, 0.5254], ["O", 0.3495, 0.8426, 0.6055], ["O", 0.1304, 0.108, 0.9889], ["Hf", 0.2527, 0.7788, 0.8195], ["O", 0.1458, 0.6835, 0.603], ["O", 0.6111, 0.685, 0.7862], ["O", 0.1725, 0.4598, 0.8595], ["O", 0.0909, 0.88, 0.8191], ["O", 0.6072, 0.9396, 0.7992], ["O", 0.3736, 0.3628, 0.8429], ["O", 0.5124, 0.9876, 0.9128], ["Hf", 0.2348, 0.9065, 0.6517], ["Hf", 0.5822, 0.6324, 0.9178], ["Hf", 0.064, 0.3344, 0.8897], ["O", 0.2893, 0.5183, 0.5759], ["Hf", 0.5263, 0.497, 0.5832], ["Hf", 0.2768, 0.1809, 0.7214], ["O", 0.9536, 0.5617, 0.5985]]}, "structure_after_r2scan": {"lattice_angstrom": [[11.347, 0.0, 0.0], [0.0, 11.347, 0.0], [0.0, 0.0, 30.257]], "sites_fractional": [["Al", 0.9788, 0.9571, 0.4771], ["Ga", 0.2755, 0.2541, 0.4664], ["Al", 0.0309, 0.5327, 0.4696], ["Ga", 0.2401, 0.7372, 0.472], ["Al", 0.5196, 0.0301, 0.4686], ["Ga", 0.7257, 0.2461, 0.4707], ["Al", 0.4884, 0.4581, 0.4735], ["Ga", 0.7457, 0.7799, 0.469], ["As", 0.1277, 0.3754, 0.426], ["As", 0.3737, 0.1172, 0.4175], ["As", 0.1166, 0.8627, 0.4229], ["As", 0.3813, 0.6172, 0.4287], ["As", 0.6249, 0.3755, 0.4194], ["As", 0.8768, 0.1209, 0.4309], ["As", 0.6188, 0.8866, 0.4194], ["As", 0.8694, 0.6295, 0.4269], ["Al", 0.9977, 0.2467, 0.3791], ["Ga", 0.2417, 0.9916, 0.3753], ["Al", 0.9945, 0.7448, 0.375], ["Ga", 0.2533, 0.5007, 0.3772], ["Al", 0.4996, 0.2482, 0.3739], ["Ga", 0.7555, 0.0069, 0.3762], ["Al", 0.4965, 0.7468, 0.377], ["Ga", 0.7521, 0.5023, 0.3758], ["As", 0.1246, 0.125, 0.3282], ["As", 0.3754, 0.375, 0.3282], ["As", 0.1246, 0.625, 0.3282], ["As", 0.3754, 0.875, 0.3282], ["As", 0.6246, 0.125, 0.3282], ["As", 0.8754, 0.375, 0.3282], ["As", 0.6246, 0.625, 0.3282], ["As", 0.8754, 0.875, 0.3282], ["Al", 0.0, 0.0, 0.2813], ["Ga", 0.25, 0.25, 0.2813], ["Al", 0.0, 0.5, 0.2813], ["Ga", 0.25, 0.75, 0.2813], ["Al", 0.5, 0.0, 0.2813], ["Ga", 0.75, 0.25, 0.2813], ["Al", 0.5, 0.5, 0.2813], ["Ga", 0.75, 0.75, 0.2813], ["As", 0.1246, 0.375, 0.2344], ["As", 0.3754, 0.125, 0.2344], ["As", 0.1246, 0.875, 0.2344], ["As", 0.3754, 0.625, 0.2344], ["As", 0.6246, 0.375, 0.2344], ["As", 0.8754, 0.125, 0.2344], ["As", 0.6246, 0.875, 0.2344], ["As", 0.8754, 0.625, 0.2344], ["Al", 0.0, 0.25, 0.1875], ["Ga", 0.25, 0.0, 0.1875], ["Al", 0.0, 0.75, 0.1875], ["Ga", 0.25, 0.5, 0.1875], ["Al", 0.5, 0.25, 0.1875], ["Ga", 0.75, 0.0, 0.1875], ["Al", 0.5, 0.75, 0.1875], ["Ga", 0.75, 0.5, 0.1875], ["As", 0.1246, 0.125, 0.1406], ["As", 0.3754, 0.375, 0.1406], ["As", 0.1246, 0.625, 0.1406], ["As", 0.3754, 0.875, 0.1406], ["As", 0.6246, 0.125, 0.1406], ["As", 0.8754, 0.375, 0.1406], ["As", 0.6246, 0.625, 0.1406], ["As", 0.8754, 0.875, 0.1406], ["Al", 0.0002, 0.0015, 0.0934], ["Ga", 0.2494, 0.252, 0.0918], ["Al", 0.9958, 0.5058, 0.091], ["Ga", 0.2453, 0.7512, 0.0946], ["Al", 0.4994, 0.0035, 0.094], ["Ga", 0.7486, 0.2539, 0.0928], ["Al", 0.5024, 0.4966, 0.0923], ["Ga", 0.75, 0.7507, 0.0924], ["As", 0.1175, 0.3765, 0.0433], ["As", 0.3876, 0.1311, 0.0441], ["As", 0.1199, 0.8709, 0.0463], ["As", 0.3698, 0.6255, 0.0492], ["As", 0.6299, 0.3753, 0.0409], ["As", 0.8772, 0.1324, 0.047], ["As", 0.6213, 0.8815, 0.0466], ["As", 0.8791, 0.639, 0.0412], ["Al", 0.0247, 0.222, 0.9974], ["Ga", 0.2462, 0.006, 0.007], ["Al", 0.9706, 0.797, 0.9916], ["Ga", 0.2629, 0.489, 0.0015], ["Al", 0.4841, 0.2752, 0.9928], ["Ga", 0.7548, 0.0032, 0.0026], ["Al", 0.5109, 0.7338, 0.0056], ["Ga", 0.7367, 0.5272, 0.9967], ["O", 0.2644, 0.0694, 0.7791], ["O", 0.7684, 0.9411, 0.7096], ["Hf", 0.8462, 0.0077, 0.9105], ["O", 0.0963, 0.1729, 0.8542], ["O", 0.9191, 0.3349, 0.7719], ["Hf", 0.6964, 0.5421, 0.7666], ["O", 0.6159, 0.8771, 0.5953], ["O", 0.7545, 0.4603, 0.8226], ["O", 0.9597, 0.8388, 0.5806], ["O", 0.2774, 0.1611, 0.5188], ["Hf", 0.4562, 0.201, 0.5414], ["Hf", 0.7874, 0.2783, 0.8211], ["Hf", 0.8294, 0.4924, 0.5546], ["O", 0.9779, 0.118, 0.6669], ["O", 0.1323, 0.4837, 0.7536], ["Hf", 0.5969, 0.1419, 0.8948], ["O", 0.5773, 0.3991, 0.7664], ["Hf", 0.8447, 0.5226, 0.8797], ["Hf", 0.974, 0.7237, 0.6336], ["Hf", 0.9585, 0.48, 0.7354], ["O", 0.2272, 0.2683, 0.9134], ["Hf", 0.3639, 0.3883, 0.9139], ["O", 0.3763, 0.3805, 0.9835], ["Hf", 0.5365, 0.1928, 0.6388], ["Hf", 0.1028, 0.0655, 0.8026], ["Hf", 0.1849, 0.6248, 0.7127], ["O", 0.9019, 0.3464, 0.8647], ["Hf", 0.9747, 0.746, 0.8037], ["O", 0.3362, 0.9336, 0.8474], ["O", 0.4015, 0.3386, 0.4918], ["O", 0.2879, 0.0409, 0.6895], ["O", 0.4741, 0.1281, 0.8422], ["O", 0.6235, 0.2827, 0.8466], ["Hf", 0.2898, 0.3835, 0.6265], ["O", 0.138, 0.6212, 0.4984], ["O", 0.3072, 0.8302, 0.5158], ["O", 0.5765, 0.5754, 0.7159], ["O", 0.875, 0.3572, 0.6015], ["Hf", 0.2454, 0.9949, 0.5402], ["O", 0.393, 0.2854, 0.6751], ["O", 0.4316, 0.5181, 0.6447], ["O", 0.0058, 0.2317, 0.9397], ["O", 0.9787, 0.1624, 0.5823], ["Hf", 0.267, 0.476, 0.8018], ["O", 0.1327, 0.7146, 0.7711], ["O", 0.9405, 0.3458, 0.6851], ["Hf", 0.9836, 0.9996, 0.6117], ["Hf", 0.392, 0.8781, 0.9083], ["Hf", 0.0282, 0.2757, 0.63], ["O", 0.8699, 0.907, 0.9737], ["O", 0.573, 0.0445, 0.6652], ["O", 0.7923, 0.6588, 0.5425], ["O", 0.2205, 0.523, 0.6596], ["O", 0.0131, 0.6222, 0.6911], ["Hf", 0.9388, 0.1902, 0.7284], ["Hf", 0.791, 0.1945, 0.5782], ["O", 0.9474, 0.0438, 0.7703], ["Hf", 0.1455, 0.1011, 0.921], ["O", 0.0506, 0.7206, 0.9531], ["Hf", 0.1146, 0.547, 0.5632], ["O", 0.7445, 0.5134, 0.9342], ["O", 0.7196, 0.0877, 0.9495], ["O", 0.4511, 0.0033, 0.5217], ["Hf", 0.7608, 0.3903, 0.6562], ["O", 0.8006, 0.7821, 0.6344], ["O", 0.2773, 0.754, 0.6796], ["O", 0.6322, 0.8078, 0.5159], ["O", 0.1631, 0.0096, 0.5994], ["O", 0.1317, 0.3788, 0.5905], ["O", 0.3829, 0.8401, 0.772], ["O", 0.7188, 0.6535, 0.8693], ["O", 0.7443, 0.2159, 0.6422], ["O", 0.3454, 0.3502, 0.7579], ["O", 0.6115, 0.1909, 0.5761], ["O", 0.7764, 0.1238, 0.8635], ["O", 0.0921, 0.9905, 0.5133], ["O", 0.9771, 0.6572, 0.8596], ["O", 0.3323, 0.6285, 0.8151], ["O", 0.1807, 0.2706, 0.6648], ["Hf", 0.4771, 0.711, 0.7404], ["O", 0.4572, 0.1532, 0.7553], ["O", 0.8848, 0.6096, 0.7735], ["Hf", 0.4314, 0.0093, 0.7949], ["O", 0.2395, 0.5158, 0.9397], ["O", 0.6205, 0.6407, 0.9849], ["O", 0.1062, 0.1934, 0.748], ["O", 0.7855, 0.487, 0.7122], ["O", 0.4847, 0.5134, 0.9065], ["O", 0.5672, 0.4992, 0.5199], ["O", 0.3544, 0.5745, 0.7339], ["Hf", 0.3211, 0.6638, 0.6197], ["O", 0.8557, 0.8788, 0.4984], ["Hf", 0.4876, 0.8379, 0.5529], ["O", 0.5357, 0.8023, 0.6911], ["Hf", 0.6557, 0.8932, 0.6615], ["O", 0.5197, 0.7716, 0.8734], ["O", 0.0599, 0.8756, 0.6584], ["O", 0.2712, 0.9807, 0.9441], ["Hf", 0.7691, 0.9924, 0.7689], ["O", 0.7671, 0.1719, 0.7637], ["O", 0.4005, 0.1304, 0.598], ["Hf", 0.4827, 0.2801, 0.8036], ["O", 0.5969, 0.3518, 0.673], ["O", 0.5025, 0.2557, 0.9341], ["O", 0.828, 0.843, 0.8011], ["O", 0.441, 0.3477, 0.5854], ["O", 0.2371, 0.7477, 0.8839], ["O", 0.5935, 0.1552, 0.4888], ["O", 0.0185, 0.9946, 0.9047], ["Hf", 0.4683, 0.4343, 0.7097], ["Hf", 0.1198, 0.6267, 0.9076], ["Hf", 0.6654, 0.8044, 0.8385], ["Hf", 0.7802, 0.83, 0.5644], ["O", 0.8116, 0.0136, 0.5852], ["O", 0.4713, 0.6741, 0.5795], ["O", 0.7555, 0.8841, 0.8858], ["O", 0.996, 0.4897, 0.9178], ["O", 0.6925, 0.4886, 0.6046], ["O", 0.9809, 0.4745, 0.5196], ["O", 0.4547, 0.7595, 0.9533], ["O", 0.7792, 0.313, 0.5245], ["O", 0.3473, 0.8548, 0.6029], ["O", 0.1317, 0.1135, 0.9889], ["Hf", 0.2555, 0.7881, 0.8185], ["O", 0.1469, 0.6921, 0.602], ["O", 0.6138, 0.6949, 0.7848], ["O", 0.1569, 0.4688, 0.8539], ["O", 0.0939, 0.8901, 0.8181], ["O", 0.6103, 0.9488, 0.7984], ["O", 0.3732, 0.3714, 0.8436], ["O", 0.5131, 0.9983, 0.9123], ["Hf", 0.237, 0.9176, 0.651], ["Hf", 0.5857, 0.6409, 0.9173], ["Hf", 0.0661, 0.3422, 0.8893], ["O", 0.2922, 0.5286, 0.5751], ["Hf", 0.5266, 0.5051, 0.5825], ["Hf", 0.2781, 0.1914, 0.721], ["O", 0.9548, 0.5713, 0.5973]]}, "definitions": "The barrier for holes is the channel's valence edge less the insulator's, and that for electrons is the insulator's conduction edge less the channel's. By our own rule, the glass's valence edge passes over one filled level for every 20 anions, which in oxides usually puts it 0.2 to 0.7 eV under the highest, and with nitrogen can put it further. Its conduction edge passes over up to as many empty levels that are spread over fewer than ten atoms.", "run_times": ["r²SCAN and HSE06 on the channel's crystal in our DFT code (8 atoms): 41 s on 16 vCPUs (AMD EPYC).", "melt, quench and vibrations of the glass with PET-MAD, 6 runs (99 atoms): 858 to 1,550 s each on 4 vCPUs (AMD EPYC, Intel Xeon).", "r²SCAN relaxation of the glass in our DFT code, 6 runs (99 atoms): 121 to 575 s each on 16 vCPUs (AMD EPYC, Intel Xeon).", "levels of the glass in our DFT code, once with HSE06 and twice with dielectric-dependent PBE0, 6 runs (99 atoms): 457 to 883 s each on 16 vCPUs (AMD EPYC, Intel Xeon).", "melt and quench of the insulator on the channel with PET-MAD, 10 runs (226 atoms): 554 to 1,288 s each on 16 vCPUs (AMD EPYC, Intel Xeon).", "r²SCAN relaxation of the stack in our DFT code, 10 runs (226 atoms): 260 to 471 s each on 16 vCPUs (AMD EPYC, Intel Xeon)."]}